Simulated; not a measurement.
{"formula": "CaRhSi3", "space_group": "I4mm", "property": "optical response and colour of a metal", "method": {"name": "r²SCAN", "program": "dft", "known_error": "In our tests on 21 metals, its reflectance near 633 nm missed the measured one by 4 percentage points in the median, but by 19 to 28 in copper, TiN and AuAl₂, and in an earlier test by 38 in VN."}, "notes": ["The spectrum is that of independent particles, without local fields or spin–orbit coupling. The free electrons' damping isn't calculated, but taken as 0.1 eV. The transitions between bands are smeared by 0.1 eV, and their lifetimes, which would smooth peaks and dips, are left out.", "A reflectance is a flat surface's at normal incidence, and the colour is that of its mirror reflection in daylight. They and ε are means over polarisations. The film is free-standing and has that mean ε, and the sunlight is AM1.5G. The sphere is far smaller than the wavelength, and a value for a range is a mean over photon energy. The dip is the lowest clear local minimum from 390 to 750 nm, and its place is only rough.", "The lowest plasmon is taken as the first energy at which ε₁ rises through zero with an ε₂ under 2, or under 5 if that zero is sharp. The strongest peak of energy loss can lie far higher. Over 8 eV ε₁ often grazes zero, so the plasmon can be many eV wide, and another zero could have counted. Its energy hasn't been tested against measurement."], "values": {"unscreened_plasma_energy_of_free_electrons_eV": 4.45, "least_unscreened_plasma_energy_over_polarisations_eV": 4.28, "polarisation_of_plasmon_and_onset": "along c", "lowest_plasmon_eV": 17.25, "interband_onset_eV": null, "reflectance_percent": {"450 nm": 51, "550 nm": 53, "633 nm": 63, "650 nm": 63}, "permittivity_at_633_nm": {"ε1": -9.2, "ε2": 15}, "dip_in_reflectance": {"wavelength_nm": 510, "reflectance_percent": 45}, "interband_ε2": {"0.5 eV": 85, "0.75 eV": 60, "1 eV": 41, "1.25 eV": 40, "1.5 eV": 32, "2 eV": 14, "3 eV": 12, "5 eV": 7.9}, "plasmonic_quality_−ε1/ε2_at_633_nm": 0.62, "colour_CIELAB": {"L*": 78, "a*": 8, "b*": 4, "C*": 9}, "sunlight_absorbed_by_an_opaque_piece_percent": 38, "daylight_through_a_10_nm_film_percent": 34, "width_of_hyperbolic_range_eV": 0.0, "absorption_of_a_small_sphere_in_water_um2_per_um3": {"400 to 700 nm": 17, "700 to 1350 nm": 4.7}, "mean_interband_ε2_from_800_to_2500_nm": 50}, "structure": {"cell": {"a": 4.145, "c": 9.964}, "sites": [["Ca", "2a", 0, 0, 0], ["Rh", "2a", 0, 0, 0.3533], ["Si", "2a", 0, 0, 0.5911], ["Si", "4b", 0, 0.5, 0.2407]], "relaxed_in": "r²SCAN", "starting_structure": "a calculated one, made by putting other elements into a structure from the Materials Project or the Crystallography Open Database and relaxing it with the learned potential PET-OMat"}, "ground_state": {"method": "r²SCAN", "program": "dft", "energy_above_hull_meV_per_atom": 12, "magnetic_order": "none"}, "notes_on_the_results": {"notes": ["The free electrons' plasma energy is 4.45 eV (4.3 across c and 4.8 along c). The plasmon is given for light polarised along c, where the crystal conducts best. That polarisation's ε₁ first rises through zero at 1.70 eV, but with an ε₂ of 14 that is too damped to count as a plasmon. The lowest zero that is sharp, or has little loss, is the plasmon at 17.25 eV.", "Up to 8 eV, the mean ε₂ of the transitions between bands has local peaks of 86 at 0.5 eV and 14 at 2.7 eV. For light polarised along c, the ε₂ of the transitions between bands is already over 1 at 0.3 eV, the lowest energy that is looked at, so no onset is given. A clear window, in which it stays under 1 just above the plasmon, is looked for only where the plasmon lies under 5 eV.", "At 633 nm, by axis, ε is −14 + 16i across c and 1.1 + 13i along c. Depending on the polarisation, it reflects 71% across c and 45% along c, a contrast of 26 points.", "Between 0.5 and 5 eV, a small sphere of it in water absorbs with its most prominent peak at 2.34 eV, where its cross-section for each volume is 20 μm² per μm³ and ε is −4.3 + 11i for the polarisation that absorbs most. By 5 eV that cross-section has risen further, to 66. The sphere's plasmon needs ε₁ near −3.5 and a small ε₂.", "From 1.71 eV to 3.72 eV, ε₁ is negative for one polarisation and positive for another. But to count as hyperbolic it has to be larger in size than ε₂ in both, and no such range is 0.05 eV wide. Within that stretch it comes nearest at 2.33 eV, where ε is −4.6 + 11i across c and 4.2 + 10i along c."]}, "run_times": {"this_property": ["r²SCAN single point with independent-particle optics (5 atoms, 864 k-points, 56 bands, k·p interpolation between the k-points): 59 s on 4 vCPUs (AMD EPYC)."]}}